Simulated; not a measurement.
{"formula": "CuTiPSe5", "space_group": "P-1", "property": "point defect", "of": {"defect": "Ti vacancy", "site": ["Ti", "2i", 0.2256, 0.4997, 0.4998]}, "method": {"name": "HSE06 supercell at one k-point, with the atoms held where r²SCAN+rVV10 left them after a search in PBEsol, and corrected for its size", "program": "VASP 6.6.1, with our DFT code for the band gap and the permittivities, and pydefect 0.10.1 for the correction"}, "notes": ["Charges from +2 to −4 were calculated, in a supercell of 96 atoms whose images lie 11.4 Å apart. There, at one mean-value k-point, away from Γ, VASP relaxed 70 defect structures with PBEsol, and then, with r²SCAN+rVV10, the best at each charge that the defect held. A relaxation stops, often at its first step in the second functional, once it is predicted to gain under 4 meV more in the first or 8 meV in the second, and that gain is counted. One that runs out of steps may have up to 50 meV left. The size correction (after Kumagai and Oba) uses a static permittivity of 6.7 to 19.0 by axis, from our DFT code's perturbation theory with r²SCAN. That functional gives this crystal a direct gap of only 0.40 eV, so the permittivity is a rough one, from a coarse k-mesh that avoids the points of high symmetry. Of two sites it is on the one that is lowest at a charge of −4, by 0.06 eV in PBEsol. Its other charges were started only there, and on another site its levels may differ.", "The remaining notes are on the crystal's structure and ground state.", "r²SCAN+rVV10 puts Cu's and Ag's filled d levels too high, so such a compound's gap is typically 0.6 to 1.1 eV too narrow, and can close."], "caution": "Some of these results are doubtful; see the notes after them.", "structure": {"cell": {"a": 7.29, "b": 7.202, "c": 15.276, "alpha": 78.32, "beta": 89.96, "gamma": 76.75}, "sites": [["Cu", "2i", 0.0355, 0.3471, 0.3714], ["Cu", "2i", 0.447, 0.732, 0.8628], ["Ti", "2i", 0.2256, 0.4997, 0.4998], ["Ti", "2i", 0.2727, 0.5028, 0.9999], ["P", "2i", 0.0649, 0.2148, 0.1554], ["P", "2i", 0.4636, 0.6578, 0.6478], ["Se", "2i", 0.0088, 0.4596, 0.8848], ["Se", "2i", 0.0616, 0.2289, 0.529], ["Se", "2i", 0.0925, 0.0806, 0.2943], ["Se", "2i", 0.1534, 0.8667, 0.9257], ["Se", "2i", 0.2516, 0.5549, 0.3283], ["Se", "2i", 0.275, 0.4438, 0.6717], ["Se", "2i", 0.3191, 0.1395, 0.0716], ["Se", "2i", 0.4122, 0.8996, 0.7113], ["Se", "2i", 0.4393, 0.7597, 0.4997], ["Se", "2i", 0.4754, 0.612, 0.1003]], "relaxed_in": "r²SCAN+rVV10", "starting_structure": "a guess, made by putting other elements into another crystal's structure, and relaxing or resizing it with learned potentials"}, "values": {"host_band_gap_eV": 0.93, "stable_charges": [2, 1, 0, -2], "further_charges_may_be_stable": true, "transition_levels": [{"charges": "+2/+1", "above_valence_band_eV": 0.08, "below_conduction_band_eV": 0.86}, {"charges": "+1/0", "above_valence_band_eV": 0.28, "below_conduction_band_eV": 0.66}, {"charges": "0/-2", "above_valence_band_eV": 0.67, "below_conduction_band_eV": 0.26}]}, "ground_state": {"method": "r²SCAN+rVV10", "program": "our DFT code", "energy_above_hull_meV_per_atom": 0, "magnetic_order": "none"}, "notes_on_the_results": {"notes": ["VASP then ran HSE06 on seven of the defect's structures and on the perfect cell, with the atoms held. Those are the states that were stable in r²SCAN or might become so, and the hybrid hasn't tested any other charge. The valence-band top is the perfect cell's highest level, moved by r²SCAN's step from its k-point to the true top, and the gap of 0.9 eV is HSE06's by our DFT code.", "As the Fermi level rises through the gap, the defect's charge goes from +2 to +1, then 0, then −2. (+2/+1) lies 0.08 eV above the valence-band top and 0.86 eV below the conduction-band bottom. (+1/0) lies 0.28 eV above the valence-band top and 0.66 eV below the conduction-band bottom. (0/−2) lies 0.67 eV above the valence-band top and 0.26 eV below the conduction-band bottom. It takes more than one electron at once, but there the charge −1 lies 0.08 eV higher, so near that a negative U isn't shown.", "Counting from the valence-band top, the study from r²SCAN+rVV10's energies, in the same gap, has (+1/0) at 0.26 eV; (0/−2) at 0.58 eV; (−2/−3) at 0.93 eV.", "At a charge of −2, one Se atom nearby moves 1.0 Å towards the site, and then has 1 P at 2.40 Å, 1 Cu at 2.42 Å and 1 Se at 2.46 Å, while 2 other Se atoms move 0.5 to 0.6 Å. At a charge of 0, one Se atom nearby moves 2.2 Å, into the empty site, and then has 4 Se at 2.52 to 2.76 Å, and 7 atoms have between them formed 5 Se–Se bonds of 2.52 to 2.76 Å. At a charge of +1, with one unpaired electron and 43% of the atoms' spin on one Se, one Se atom nearby moves 2.2 Å, into the empty site, and then has 4 Se at 2.48 to 2.93 Å and 1 Cu at 2.79 Å, and 6 atoms have between them formed 4 Se–Se bonds of 2.48 to 2.76 Å. At a charge of +2, one Se atom nearby moves 2.1 Å, into the empty site, and then has 3 Se at 2.44 to 2.78 Å and 1 Cu at 2.63 Å, and 8 atoms have between them formed 5 Se–Se bonds of 2.44 to 2.78 Å.", "At a charge of −2 or above, the vacancy's holes can bond the anions around it in many ways. So further starting structures brought those anions together, or moved one towards the empty site. The most promising new structures, if any, were also relaxed in r²SCAN+rVV10, and count where it finds them clearly lower. A still lower one isn't ruled out. That near the valence-band top, and at so high a charge, (+2/+1) may not lie in the gap at all, given the error of the correction for the cell's size. That near the conduction-band bottom, and at so high a charge, (0/−2) may not lie in the gap at all, given the error of the correction for the cell's size. Not every starting structure settled in the search for a distortion that traps a hole at a charge of −2, so a lower state at a charge of −1 may have been missed.", "At a charge of 0, +1 and +2 it has in effect become Se on Ti's site beside a vacancy of Se. No barrier to that change was calculated, so a plain vacancy may persist, with other levels. Only the nearest neighbours are listed, so longer bonds may be left out.", "The closed shell at a charge of −4 didn't come out stable, but may be, since in r²SCAN the size correction and the valence-band top's move to HSE06's come to over two thirds of its level's height.", "The study in r²SCAN has these doubts, which the hybrid hasn't tested. With the Fermi level at the conduction-band bottom, Cu on Ti's site and a distant vacancy of Cu together cost 0.7 eV less, so there this vacancy may turn into such a pair.", "The charge +1 is stable by only 0.10 eV, which is within this method's error, so it may not be stable at all."], "on_the_method": {"known_error": "This sort of defect wasn't checked systematically, but donors' levels deeper than 0.1 eV were 0.3 eV from measured ones on average, and anion vacancies' 0.5 eV."}}, "run_times": {"this_property": ["Our DFT code, r²SCAN single point, 2 runs (32 atoms): 12 s (16 k-points) and 31 s (60 k-points) on 16 vCPUs (AMD EPYC).", "Our DFT code, r²SCAN single point with band energies, 3 runs (32 atoms): from 21 s (24 k-points, bands at 4 k-points) to 87 s (36 k-points, bands at 134 k-points) on 16 vCPUs, summing to 2.4 min.", "Our DFT code, HSE06 single point with band energies (32 atoms, 12 k-points, bands at 2 k-points): 5.8 min on 32 vCPUs (Intel Xeon).", "Our DFT code, HSE06 single point (32 atoms, 12 k-points): 4.2 min on 32 vCPUs (Intel Xeon).", "Our DFT code, r²SCAN DFPT permittivity and Born charges with their ground state (32 atoms, 12 k-points): 32 min on 16 vCPUs (AMD EPYC).", "Our DFT code, r²SCAN DFPT Γ-point phonons with their ground state (32 atoms, 12 k-points): 2.6 min on 16 vCPUs (AMD EPYC).", "pydefect, finite-size charge corrections, 72 runs: 2 to 4 s each on 4 vCPUs, summing to 2.9 min.", "Its runs, timed or not, include those on the perfect crystal, and the semilocal search for the defect's structures."]}}